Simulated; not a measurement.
{"molecule": "TiCp(NH2)", "what": "How amido(cyclopentadienyl)titanium ionises, takes up an electron and breaks into ions, in the gas", "formula": "C5H7NTi", "ligands": {"Cp": "cyclopentadienyl", "NH2": "amido"}, "about": "Each species is calculated as one molecule in vacuum, in its lowest form found. Molecules are chosen to fill series, and some have never been made.", "series": ["The ions of MCp(NH2), in the gas", "The ions of Ti(NH2)X, in the gas", "The ions of TiCpX, in the gas", "The ions of TiCp₂₋ₙ(NH2)ₙ, in the gas", "The ions of TiCp(NH2)ₙ, in the gas", "Ions by the loss of Cp from MCp(NH2), in the gas", "Ions by the loss of X from Ti(NH2)X, in the gas", "Ions by the loss of Cp from TiCpX, in the gas", "Ions by the loss of Cp from TiCp(NH2)ₙ, in the gas", "Ions by the loss of NH2 from MCp(NH2), in the gas", "Ions by the loss of NH2 from Ti(NH2)X, in the gas", "Ions by the loss of X from TiCpX, in the gas", "Ions by the loss of NH2 from TiCp(NH2)ₙ, in the gas"], "method": {"program": "PySCF 2.15.1, with density fitting. Our own code converges most of its orbitals, by direct minimisation, moves the atoms, and does some of its sums in a faster order.", "structures": "Relaxed in ωB97X-D3(BJ) and def2-TZVP (def2-SVP on C and H past 12 atoms), with core potentials beyond Kr, and with diffuse s and p functions for an anion. Differences of its forces gave the harmonic vibrations. Hirshfeld's charges and spins rest on spherical, spin-restricted Hartree–Fock atoms in their ground configurations, with fractional fillings.", "search": "A neutral's shapes, conformers and spins were searched with the learned potential OrbMol-v2, and then with DFT. Each ion was relaxed in its likely spins, first in def2-SVP, from the neutral's structure, from forms that the potential proposed and, with up to 8 atoms, from stretched and bent ones. It's the lowest form that any start reached, even if its bonds changed. Other isomers weren't searched for, and may lie lower.", "energies": "Differences of single points on those structures, with all electrons and scalar relativity (X2C), in x2c-TZVPPall with diffuse s, p and d functions (on H, x2c-TZVPall with a diffuse s). Each electronic state is the lowest found in ωB97X-D3(BJ), and the other methods start from it. Open shells are unrestricted, and so is a singlet where that was found to lower it. The main method is ωB97M-V, whose VV10 term is added after convergence, and B2GP-PLYP is a double hybrid. Each species has the spin that is lowest in ωB97M-V, unless all three other functionals put another lower. PBE0, and r²SCAN more so, tend to spread a hole or an extra electron too widely, which makes such ions too stable. An anion counts only if it holds its electron, in ωB97M-V and at its own structure, since the energy of one that doesn't depends on the basis.", "CCSD(T)": "On BHandHLYP's determinant of the same state, in x2c-QZVPPall with diffuse s to f functions (on H, x2c-TZVPPall with diffuse s and p). The empty orbitals are cut to the natural ones with fillings over about 10⁻⁴, and MP2 adds the rest. The valence is correlated, with the outer core of groups 1 to 12 and the filled d shell of groups 13 and 14. It isn't extrapolated to a complete basis.", "shared_terms": "Every method's value includes the same spin–orbit shift, from two-component X2C with Boettger's screening, in a split-valence basis, with 30% exact and 70% non-collinear Slater exchange, whose spin part is scaled where a transition metal's spin would otherwise change. In tests that scaling itself lowered a state by up to 0.14 eV (2% of an ionisation energy), and which states had it isn't recorded. The shift can also miss much of a degenerate level's lowering, which matters most in small radicals of heavy metals. Adiabatic values and thresholds are for 0 K, with the same unscaled zero-point energies. Vertical ones have none. An affinity is positive where the anion lies below the neutral.", "neutrals_whose_search_was_refined_in_PBE0-D3(BJ)_in_dft": ["Cp", "NH2"]}, "checks_against_measurements": ["On 24 measured vertical ionisation energies of transition metals' compounds (d⁰ and d¹⁰ halides and oxides, metallocenes and two carbonyls), ωB97M-V is off by a mean of 0.22 eV (2.3%), which passes the limit of 5% that was set beforehand, as do its trends. It had no case like this one, so this counts as unchecked.", "On 23 measured adiabatic ionisation energies of transition metals' compounds (small oxides, carbonyls, Cp compounds and three monofluorides), ωB97M-V is off by a mean of 0.22 eV (2.9%), which passes the limit of 5% that was set beforehand, as do its trends. It had no case like this one, so this counts as unchecked.", "On 36 measured adiabatic electron affinities of transition metals' compounds (mostly oxides and carbonyls, with only two halides), ωB97M-V is off by a mean of 0.20 eV (9.8%), which passes the limit of 12% that was set beforehand, as do its trends. It had no case like this one, so this counts as unchecked.", "On 14 measured vertical detachment energies (two thirds of them of metal halides' closed-shell anions), ωB97M-V is off by a mean of 0.13 eV (2.7%), but that is too few to judge. It gave no value for 1 more. Its mean signed error is -2.0%, and its largest is 0.22 eV. Its differences between related molecules are 17% off, and 5 of the 5 that are clearly not zero have the right sign. The other methods' mean errors are PBE0-D3(BJ) 11.1% on 14, r²SCAN-D4 15.0% on 14, B2GP-PLYP-D3(BJ) 5.4% on 14, CCSD(T) 1.2% on 14.", "On 16 measured thresholds of dissociative ionisation (of halomethanes, three hydrides and three carbonyls), ωB97M-V is off by a mean of 0.25 eV (2.1%), which passes the limit of 3% that was set beforehand, as do its trends. It had no case like this one, so this counts as unchecked.", "Vertical affinities and the other thresholds have no check of their own."], "check_of_the_search": "120 of these molecules, of up to 25 atoms, were drawn at random and calculated again from other starts, with twice the search. Of 63 main-group ones, 59 kept their ionisation energies and adiabatic affinity within 0.05 eV (about 0.5% of an ionisation energy), and in 1 a value changed by over 0.2 eV or only one search found the ion. Of 57 with a transition metal, 54 kept their ionisation energies and adiabatic affinity within 0.05 eV (about 0.5% of an ionisation energy), and in none a value changed by over 0.2 eV or only one search found the ion.", "check_in_a_second_code": "Psi4 1.11 repeated ωB97M-V's single points for 56 small molecules drawn at random, from its own first guess and with no search for the electronic state. Of 99 adiabatic ionisation energies and affinities, 88 agree within 0.02 eV (about 0.2% of an ionisation energy, or 1% of an affinity), and 9 differ by over 0.1 eV. In 8 of those Psi4's total energies are the higher, as they would be if it stopped in a higher state. The median difference is 0.3 meV. ", "doubts": ["Some of these results are doubtful; see the notes after them."], "ionisation": {"vertical_ionisation_energy": {"eV": {"ωB97M-V": 6.09, "PBE0-D3(BJ)": 6.07, "r²SCAN-D4": 6.09, "B2GP-PLYP-D3(BJ)": 6.05, "CCSD(T)": 6.14}, "agreement": "They agree on its sign, and span 0.09 eV (1% of ωB97M-V's).", "of_which_eV": {"spin–orbit": 0.0}}, "adiabatic_ionisation_energy": {"eV": {"ωB97M-V": 6.0, "PBE0-D3(BJ)": 5.98, "r²SCAN-D4": 6.0, "B2GP-PLYP-D3(BJ)": 5.98, "CCSD(T)": 6.04}, "agreement": "They agree on its sign, and span 0.06 eV (1% of ωB97M-V's).", "of_which_eV": {"zero-point": 0.04, "spin–orbit": 0.0}}, "the_ion's_relaxation_from_the_neutral's_structure_in_ωB97M-V_eV": -0.12, "the_orbital_that_is_emptied_in_ωB97M-V": {"percent_on": {"Ti 3d": 64, "Ti 4s": 28}, "rms_radius_Å": 1.5, "without_that_electron_it_is_a": "doublet"}}, "attachment": {"adiabatic_electron_affinity": {"eV": {"ωB97M-V": 0.0, "PBE0-D3(BJ)": 0.0, "r²SCAN-D4": 0.05, "B2GP-PLYP-D3(BJ)": -0.11, "CCSD(T)": 0.02}, "agreement": "They leave its sign open, as one is within 0.05 eV of zero, and span 0.16 eV.", "of_which_eV": {"zero-point": 0.02, "spin–orbit": 0.0}}, "anion's_vertical_detachment_energy": {"eV": {"ωB97M-V": 0.07, "PBE0-D3(BJ)": 0.1, "r²SCAN-D4": 0.12, "B2GP-PLYP-D3(BJ)": 0.01, "CCSD(T)": 0.16}, "agreement": "They leave its sign open, as one is within 0.05 eV of zero, and span 0.15 eV (214% of ωB97M-V's).", "of_which_eV": {"spin–orbit": 0.0}}, "the_extra_electron's_orbital_in_the_relaxed_anion_in_ωB97M-V": {"percent_on": {"Ti 4s": 41, "Ti 3d": 12, "beyond the free atoms' filled and partly filled shells": 43}, "rms_radius_Å": 3.8, "without_that_electron_it_is_a": "triplet"}, "notes": ["At the neutral's structure, TiCp(NH2)⁻ isn't bound in these calculations, so no vertical affinity is given.", "In ωB97M-V the anion lies above the neutral and a free electron, so it's at best metastable."]}, "breaking": {"a_threshold_is": "The least energy that an electron has to bring, for two parts at rest in their lowest forms. An ion can appear later than that, since no barrier or rate of breaking is calculated, and attachment happens only at the molecule's resonances, which aren't calculated either. A negative threshold means that the step gives out energy. To break a bond into neutrals or an ion pair, an electron usually has to excite the molecule first, which can take several eV more than the energy given. Only the breaks that are listed were calculated, and another, such as one within a ligand or the loss of H2 or HX, may need less.", "breaks": [{"parts": [{"species": "Ti(NH2)", "name": "amidotitanium", "spins": {"Ti(NH2)": "quartet", "Ti(NH2)⁺": "triplet", "Ti(NH2)⁻": "triplet"}, "in_ωB97M-V_eV": {"adiabatic ionisation energy": 6.16, "adiabatic electron affinity": 0.73}}, {"species": "Cp", "name": "cyclopentadienyl radical", "spins": {"Cp": "doublet", "Cp⁺": "triplet", "Cp⁻": "singlet"}, "in_ωB97M-V_eV": {"adiabatic ionisation energy": 8.32, "adiabatic electron affinity": 1.78}}], "thresholds": [{"bond dissociation energy at 0 K": "TiCp(NH2) → Ti(NH2) + Cp", "eV": {"ωB97M-V": 4.39, "PBE0-D3(BJ)": 4.3, "r²SCAN-D4": 4.24, "B2GP-PLYP-D3(BJ)": 4.51, "CCSD(T)": 4.68}, "agreement": "They agree on its sign, and span 0.44 eV (10% of ωB97M-V's).", "of_which_eV": {"zero-point": -0.16, "spin–orbit": 0.0}}, {"dissociative ionisation": "e⁻ + TiCp(NH2) → Ti(NH2)⁺ + Cp + 2 e⁻", "eV": {"ωB97M-V": 10.55, "PBE0-D3(BJ)": 10.6, "r²SCAN-D4": 10.64, "B2GP-PLYP-D3(BJ)": 10.73, "CCSD(T)": 10.97}, "agreement": "They agree on its sign, and span 0.42 eV (4% of ωB97M-V's).", "of_which_eV": {"zero-point": -0.14, "spin–orbit": 0.0}, "dissociation_energy_of_TiCp(NH2)⁺_into_these_in_ωB97M-V_eV": 4.54}, {"dissociative ionisation": "e⁻ + TiCp(NH2) → Ti(NH2) + Cp⁺ + 2 e⁻", "eV": {"ωB97M-V": 12.71, "PBE0-D3(BJ)": 12.54, "r²SCAN-D4": 12.44, "B2GP-PLYP-D3(BJ)": 12.7, "CCSD(T)": 13.08}, "agreement": "They agree on its sign, and span 0.64 eV (5% of ωB97M-V's).", "of_which_eV": {"zero-point": -0.08, "spin–orbit": 0.0}, "dissociation_energy_of_TiCp(NH2)⁺_into_these_in_ωB97M-V_eV": 6.7}, {"dissociative attachment": "e⁻ + TiCp(NH2) → Ti(NH2)⁻ + Cp", "eV": {"ωB97M-V": 3.66, "PBE0-D3(BJ)": 3.74, "r²SCAN-D4": 3.77, "B2GP-PLYP-D3(BJ)": 3.84, "CCSD(T)": 3.83}, "agreement": "They agree on its sign, and span 0.18 eV (5% of ωB97M-V's).", "of_which_eV": {"zero-point": -0.19, "spin–orbit": 0.0}, "dissociation_energy_of_TiCp(NH2)⁻_into_these_in_ωB97M-V_eV": 3.66}, {"dissociative attachment": "e⁻ + TiCp(NH2) → Ti(NH2) + Cp⁻", "eV": {"ωB97M-V": 2.61, "PBE0-D3(BJ)": 2.56, "r²SCAN-D4": 2.55, "B2GP-PLYP-D3(BJ)": 2.68, "CCSD(T)": 2.87}, "agreement": "They agree on its sign, and span 0.32 eV (12% of ωB97M-V's).", "of_which_eV": {"zero-point": -0.16, "spin–orbit": 0.0}, "dissociation_energy_of_TiCp(NH2)⁻_into_these_in_ωB97M-V_eV": 2.61}, {"ion pair": "e⁻ + TiCp(NH2) → Ti(NH2)⁺ + Cp⁻ + e⁻", "eV": {"ωB97M-V": 8.76, "PBE0-D3(BJ)": 8.86, "r²SCAN-D4": 8.95, "B2GP-PLYP-D3(BJ)": 8.89, "CCSD(T)": 9.16}, "agreement": "They agree on its sign, and span 0.40 eV (5% of ωB97M-V's).", "of_which_eV": {"zero-point": -0.14, "spin–orbit": 0.0}}]}, {"parts": [{"species": "TiCp", "name": "(cyclopentadienyl)titanium", "spins": {"TiCp": "quartet", "TiCp⁺": "triplet", "TiCp⁻": "triplet"}, "in_ωB97M-V_eV": {"adiabatic ionisation energy": 5.41, "adiabatic electron affinity": 0.54}}, {"species": "NH2", "name": "amino radical", "spins": {"NH2": "doublet", "NH2⁺": "triplet", "NH2⁻": "singlet"}, "in_ωB97M-V_eV": {"adiabatic ionisation energy": 11.11, "adiabatic electron affinity": 0.67}}], "thresholds": [{"bond dissociation energy at 0 K": "TiCp(NH2) → TiCp + NH2", "eV": {"ωB97M-V": 4.27, "PBE0-D3(BJ)": 4.14, "r²SCAN-D4": 4.16, "B2GP-PLYP-D3(BJ)": 4.25, "CCSD(T)": 4.34}, "agreement": "They agree on its sign, and span 0.20 eV (5% of ωB97M-V's).", "of_which_eV": {"zero-point": -0.13, "spin–orbit": 0.0}}, {"dissociative ionisation": "e⁻ + TiCp(NH2) → TiCp⁺ + NH2 + 2 e⁻", "eV": {"ωB97M-V": 9.69, "PBE0-D3(BJ)": 9.64, "r²SCAN-D4": 9.7, "B2GP-PLYP-D3(BJ)": 9.77, "CCSD(T)": 9.92}, "agreement": "They agree on its sign, and span 0.28 eV (3% of ωB97M-V's).", "of_which_eV": {"zero-point": -0.12, "spin–orbit": 0.0}, "dissociation_energy_of_TiCp(NH2)⁺_into_these_in_ωB97M-V_eV": 3.68}, {"dissociative ionisation": "e⁻ + TiCp(NH2) → TiCp + NH2⁺ + 2 e⁻", "eV": {"ωB97M-V": 15.38, "PBE0-D3(BJ)": 15.24, "r²SCAN-D4": 15.25, "B2GP-PLYP-D3(BJ)": 15.33, "CCSD(T)": 15.47}, "agreement": "They agree on its sign, and span 0.23 eV (1% of ωB97M-V's).", "of_which_eV": {"zero-point": -0.2, "spin–orbit": 0.0}, "dissociation_energy_of_TiCp(NH2)⁺_into_these_in_ωB97M-V_eV": 9.38}, {"dissociative attachment": "e⁻ + TiCp(NH2) → TiCp⁻ + NH2", "eV": {"ωB97M-V": 3.74, "PBE0-D3(BJ)": 3.81, "r²SCAN-D4": 3.78, "B2GP-PLYP-D3(BJ)": 3.81, "CCSD(T)": 3.75}, "agreement": "They agree on its sign, and span 0.07 eV (2% of ωB97M-V's).", "of_which_eV": {"zero-point": -0.16, "spin–orbit": 0.0}, "dissociation_energy_of_TiCp(NH2)⁻_into_these_in_ωB97M-V_eV": 3.74}, {"dissociative attachment": "e⁻ + TiCp(NH2) → TiCp + NH2⁻", "eV": {"ωB97M-V": 3.6, "PBE0-D3(BJ)": 3.6, "r²SCAN-D4": 3.63, "B2GP-PLYP-D3(BJ)": 3.6, "CCSD(T)": 3.62}, "agreement": "They agree on its sign, and span 0.03 eV (1% of ωB97M-V's).", "of_which_eV": {"zero-point": -0.15, "spin–orbit": 0.0}, "dissociation_energy_of_TiCp(NH2)⁻_into_these_in_ωB97M-V_eV": 3.6}, {"ion pair": "e⁻ + TiCp(NH2) → TiCp⁺ + NH2⁻ + e⁻", "eV": {"ωB97M-V": 9.02, "PBE0-D3(BJ)": 9.1, "r²SCAN-D4": 9.16, "B2GP-PLYP-D3(BJ)": 9.12, "CCSD(T)": 9.2}, "agreement": "They agree on its sign, and span 0.18 eV (2% of ωB97M-V's).", "of_which_eV": {"zero-point": -0.13, "spin–orbit": 0.0}}]}], "notes": ["In ωB97M-V the lowest dissociative ionisation here is e⁻ + TiCp(NH2) → TiCp⁺ + NH2 + 2 e⁻, at 9.69 eV. It's the lowest in the other methods too.", "In ωB97M-V the lowest dissociative attachment here is e⁻ + TiCp(NH2) → Ti(NH2) + Cp⁻, at 2.61 eV. It's the lowest in the other methods too."]}, "structures": [{"species": "TiCp(NH2)", "spin": "triplet", "⟨S²⟩_in_ωB97M-V": 2.0, "spins_relaxed": ["singlet", "triplet"], "electronic_energies_of_other_low_spins_over_this_one_eV": {"singlet": {"ωB97M-V": 0.3, "PBE0-D3(BJ)": 0.32, "r²SCAN-D4": 0.33, "B2GP-PLYP-D3(BJ)": 0.35, "note": "This is a mixture of spins (⟨S²⟩ is 0.96 in ωB97M-V), so the pure singlet's gap may differ much. It's probably about twice as large."}}, "starts_relaxed": {"by the learned potential": 66, "by DFT": 2}, "in_ωB97X-D3(BJ)": {"parts": [{"part": "Ti", "count": 1, "Hirshfeld_charge_e": 0.34, "Hirshfeld_spin": 1.81}, {"part": "Cp", "count": 1, "distances_Å": {"Ti–C": [2.326, 2.346, 2.356, 2.39, 2.395]}, "Hirshfeld_charge_e": -0.1, "Hirshfeld_spin": 0.16}, {"part": "NH2", "count": 1, "distances_Å": {"Ti–N": 1.963}, "Hirshfeld_charge_e": -0.24, "Hirshfeld_spin": 0.03}], "angles_degrees": {"Cp–Ti–N": [176]}, "zero_point_energy_eV": 2.934, "atoms_Å": "Ti 0.000 0.000 0.000; C 0.627 0.263 -2.224; C -0.577 1.001 -2.053; C -0.315 2.072 -1.160; C 1.048 2.001 -0.782; C 1.634 0.884 -1.432; H 0.764 -0.607 -2.867; H -1.536 0.786 -2.528; H -1.036 2.817 -0.822; H 1.553 2.678 -0.091; H 2.676 0.571 -1.357; N -0.417 -1.310 1.401; H 0.038 -2.193 1.594; H -1.162 -1.212 2.081"}}, {"species": "TiCp(NH2)⁺", "spin": "doublet", "⟨S²⟩_in_ωB97M-V": 0.76, "spins_relaxed": ["doublet", "quartet"], "starts_relaxed": {"by the learned potential": 26, "by DFT": 4}, "in_ωB97X-D3(BJ)": {"parts": [{"part": "Ti", "count": 1, "Hirshfeld_charge_e": 0.76, "Hirshfeld_spin": 0.97}, {"part": "Cp", "count": 1, "distances_Å": {"Ti–C": [2.26, 2.26, 2.313, 2.314, 2.364]}, "Hirshfeld_charge_e": 0.29, "Hirshfeld_spin": 0.04}, {"part": "NH2", "count": 1, "distances_Å": {"Ti–N": 1.87}, "Hirshfeld_charge_e": -0.05, "Hirshfeld_spin": -0.02}], "angles_degrees": {"Cp–Ti–N": [163]}, "zero_point_energy_eV": 2.976, "atoms_Å": "Ti 0.000 0.000 0.000; C 0.048 1.077 -2.104; C -0.127 2.042 -1.080; C 1.021 2.003 -0.230; C 1.895 0.996 -0.726; C 1.283 0.417 -1.880; H -0.660 0.857 -2.906; H -0.984 2.710 -0.968; H 1.201 2.640 0.638; H 2.865 0.722 -0.306; H 1.702 -0.384 -2.493; N -0.383 -1.065 1.488; H -1.033 -0.838 2.237; H -0.028 -2.001 1.665"}}, {"species": "TiCp(NH2)⁻", "spin": "doublet", "⟨S²⟩_in_ωB97M-V": 1.43, "spins_relaxed": ["doublet", "quartet"], "electronic_energies_of_other_low_spins_over_this_one_eV": {"quartet": {"ωB97M-V": 0.09, "PBE0-D3(BJ)": -0.12, "r²SCAN-D4": -0.16, "B2GP-PLYP-D3(BJ)": 0.24}}, "starts_relaxed": {"by the learned potential": 44, "by DFT": 5}, "in_ωB97X-D3(BJ)": {"parts": [{"part": "Ti", "count": 1, "Hirshfeld_charge_e": -0.19, "Hirshfeld_spin": 1.05}, {"part": "Cp", "count": 1, "distances_Å": {"Ti–C": [2.344, 2.39, 2.395, 2.474, 2.477]}, "Hirshfeld_charge_e": -0.44, "Hirshfeld_spin": 0.01}, {"part": "NH2", "count": 1, "distances_Å": {"Ti–N": 1.971}, "Hirshfeld_charge_e": -0.36, "Hirshfeld_spin": -0.05}], "angles_degrees": {"Cp–Ti–N": [144]}, "zero_point_energy_eV": 2.916, "atoms_Å": "Ti 0.000 0.000 0.000; C 0.497 -0.237 -2.279; C -0.621 0.642 -2.222; C -0.190 1.857 -1.628; C 1.181 1.734 -1.312; C 1.612 0.440 -1.709; H 0.501 -1.246 -2.694; H -1.630 0.423 -2.575; H -0.819 2.722 -1.411; H 1.791 2.487 -0.812; H 2.620 0.039 -1.599; N -0.290 -1.726 0.906; H -0.285 -2.685 0.584; H -0.485 -1.741 1.905"}}], "notes_on_the_results": {"doubts": ["ωB97M-V is 0.42 eV from CCSD(T) for e⁻ + TiCp(NH2) → Ti(NH2)⁺ + Cp + 2 e⁻ (and over 0.35 eV for 2 more thresholds), so the main value is unsure.", "The methods disagree on the spin of TiCp(NH2)⁻: the quartet is lower in PBE0-D3(BJ) and r²SCAN-D4, by up to 0.16 eV. The relaxed TiCp(NH2)⁻ is taken as the doublet in every method.", "In ωB97M-V, TiCp(NH2)⁻ is a mixture of spins (⟨S²⟩ is 1.43, against 0.75 for a pure doublet), and no energy is corrected for that.", "The doublet of TiCp lies too close to its quartet to be sure of its spin.", "The methods disagree on the spin of TiCp⁻: the quintet is lower in PBE0-D3(BJ) and r²SCAN-D4, by up to 0.15 eV. The relaxed TiCp⁻ is taken as the triplet in every method.", "In r²SCAN-D4, TiCp⁻ slid away from the electronic state that it started in.", "TiCp(NH2)⁻ holds its electron so weakly that more diffuse functions might bind it markedly more."]}, "run_times": ["search over shapes, conformers and spins, with the learned potential OrbMol-v2, 3 runs (4 to 14 atoms): 14 to 80 s each on 4 vCPUs (AMD EPYC, Intel Xeon).", "ωB97X-D3(BJ) relaxations of a neutral species, with its vibrations, and its single points in four functionals and with spin–orbit coupling, and its ions at that structure, its Hartree–Fock orbitals and its dipole in small fields, in PySCF, 2 runs (11 to 14 atoms): 1,520 to 1,748 s each on 8 vCPUs (AMD EPYC, Intel Xeon).", "CCSD(T) in a quadruple-zeta basis, in PySCF, 11 runs (11 to 14 atoms): 770 to 6,629 s each on 16 vCPUs (AMD EPYC, Intel Xeon).", "search over the ions' shapes, conformers and spins, with the learned potential OrbMol-v2, 5 runs (3 to 14 atoms): 15 to 96 s each on 4 vCPUs (AMD EPYC, Intel Xeon).", "ωB97X-D3(BJ) relaxations of a cation, with its vibrations, and its single points in four functionals and with spin–orbit coupling, in PySCF, 2 runs (11 to 14 atoms): 711 to 994 s each on 8 vCPUs (AMD EPYC).", "ωB97X-D3(BJ) relaxations of an anion, with its vibrations, and its single points in four functionals and with spin–orbit coupling, in PySCF, 2 runs (11 to 14 atoms): 1,706 to 2,276 s each on 8 vCPUs (AMD EPYC, Intel Xeon).", "ωB97X-D3(BJ) relaxations of a neutral species, with its vibrations, and its single points in four functionals and with spin–orbit coupling, and its ions at that structure, its Hartree–Fock orbitals and its dipole in small fields, in PySCF, 3 runs (3 to 10 atoms): 36 to 519 s each on 4 vCPUs (AMD EPYC).", "CCSD(T) in a quadruple-zeta basis, in PySCF, 6 runs (3 to 4 atoms): 9 to 169 s each on 4 vCPUs (AMD EPYC, Intel Xeon).", "ωB97X-D3(BJ) relaxations of a cation, with its vibrations, and its single points in four functionals and with spin–orbit coupling, in PySCF, 3 runs (3 to 10 atoms): 22 to 537 s each on 4 vCPUs (AMD EPYC).", "ωB97X-D3(BJ) relaxations of an anion, with its vibrations, and its single points in four functionals and with spin–orbit coupling, in PySCF, 3 runs (3 to 10 atoms): 26 to 441 s each on 4 vCPUs (AMD EPYC).", "CCSD(T) in a quadruple-zeta basis, in PySCF, 3 runs (10 atoms): 145 to 487 s each on 8 vCPUs (AMD EPYC, Intel Xeon)."]}